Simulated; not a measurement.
{"formula": "C17H13NO", "space_group": "P-1", "property": "electric field gradients and quadrupole couplings", "method": {"name": "r²SCAN+rVV10", "program": "dft", "known_error": "In our tests on 74 crystals, 83 quadrupole couplings of various elements lay typically 10% from the measured ones, and within 25% four times in five, though small ones can be far off."}, "notes": ["The gradients are for atoms at rest. Vzz is the tensor's principal value of largest size. A coupling is the size of eQVzz/h, for the isotope's tabulated quadrupole moment Q (Stone, IAEA, INDC(NDS)-0833, 2021). A site's number counts its element's sites in the structure's order.", "Our tests had no ²H, and no ¹⁴N in a molecule. Where water or a CH₃, NH₃ or NH₄ group turns, a measured coupling is an average, and can be far smaller.", "The remaining notes are on the crystal's structure and ground state.", "In a crystal of molecules, the gap in r²SCAN+rVV10 was typically 35 to 45% narrower than by G₀W₀ in our tests."], "caution": "Some of these results are doubtful; see the notes after them.", "structure": {"cell": {"a": 6.096, "b": 10.19, "c": 10.362, "alpha": 80.31, "beta": 71.67, "gamma": 75.72}, "sites": [["C", "2i", -0.0174, 0.0392, 0.1624], ["C", "2i", 0.08, 0.1893, 0.814], ["C", "2i", 0.0867, 0.6816, 0.5434], ["C", "2i", 0.1237, 0.8082, 0.4768], ["C", "2i", 0.1693, 0.0504, 0.8093], ["C", "2i", 0.1634, 0.7597, 0.1561], ["C", "2i", 0.225, 0.9887, 0.1299], ["C", "2i", 0.2352, 0.3968, 0.1033], ["C", "2i", 0.2218, 0.6107, 0.6286], ["C", "2i", 0.2565, 0.6121, 0.1629], ["C", "2i", 0.3161, 0.8497, 0.128], ["C", "2i", 0.3019, 0.8613, 0.4927], ["C", "2i", 0.3888, 0.3317, 0.1843], ["C", "2i", 0.4072, 0.5484, 0.2394], ["C", "2i", 0.3948, 0.6659, 0.6498], ["C", "2i", 0.4366, 0.7909, 0.578], ["C", "2i", 0.4686, 0.4047, 0.2547], ["H", "2i", 0.0485, 0.3619, 0.4708], ["H", "2i", 0.0841, 0.852, 0.8371], ["H", "2i", 0.0178, 0.8641, 0.4108], ["H", "2i", 0.0583, 0.5859, 0.0417], ["H", "2i", 0.199, 0.2588, 0.7921], ["H", "2i", 0.1884, 0.5135, 0.6821], ["H", "2i", 0.3588, 0.0126, 0.7841], ["H", "2i", 0.3424, 0.0595, 0.1033], ["H", "2i", 0.3353, 0.9581, 0.4381], ["H", "2i", 0.4349, 0.2217, 0.1915], ["H", "2i", 0.4228, 0.1682, 0.4111], ["H", "2i", 0.4587, 0.6088, 0.2968], ["H", "2i", 0.5053, 0.8097, 0.1013], ["O", "2i", 0.1507, 0.3361, 0.0408], ["N", "2i", 0.1755, 0.5371, 0.0982]], "relaxed_in": "r²SCAN+rVV10", "starting_structure": "a measured one from the Crystallography Open Database"}, "values": {"sites": {"C1": {"Vzz_1e21_V_per_m2": 3.38, "asymmetry": 0.02}, "C2": {"Vzz_1e21_V_per_m2": 2.78, "asymmetry": 0.19}, "C3": {"Vzz_1e21_V_per_m2": 3.0, "asymmetry": 0.14}, "C4": {"Vzz_1e21_V_per_m2": 3.2, "asymmetry": 0.03}, "C5": {"Vzz_1e21_V_per_m2": 2.87, "asymmetry": 0.21}, "C6": {"Vzz_1e21_V_per_m2": 2.14, "asymmetry": 0.7}, "C7": {"Vzz_1e21_V_per_m2": 3.07, "asymmetry": 0.12}, "C8": {"Vzz_1e21_V_per_m2": -2.78, "asymmetry": 0.93}, "C9": {"Vzz_1e21_V_per_m2": 2.83, "asymmetry": 0.18}, "C10": {"Vzz_1e21_V_per_m2": -2.94, "asymmetry": 0.71}, "C11": {"Vzz_1e21_V_per_m2": 3.0, "asymmetry": 0.16}, "C12": {"Vzz_1e21_V_per_m2": 2.94, "asymmetry": 0.19}, "C13": {"Vzz_1e21_V_per_m2": 1.43, "asymmetry": 0.41}, "C14": {"Vzz_1e21_V_per_m2": 1.42, "asymmetry": 0.12}, "C15": {"Vzz_1e21_V_per_m2": 2.5, "asymmetry": 0.44}, "C16": {"Vzz_1e21_V_per_m2": 2.76, "asymmetry": 0.22}, "C17": {"Vzz_1e21_V_per_m2": 3.57, "asymmetry": 0.25}, "H1": {"Vzz_1e21_V_per_m2": 2.88, "asymmetry": 0.06, "isotope": "2H", "quadrupole_coupling_size_MHz": 0.199, "highest_NQR_line_MHz": 0.152}, "H2": {"Vzz_1e21_V_per_m2": 2.85, "asymmetry": 0.05, "isotope": "2H", "quadrupole_coupling_size_MHz": 0.197, "highest_NQR_line_MHz": 0.15}, "H3": {"Vzz_1e21_V_per_m2": 2.85, "asymmetry": 0.05, "isotope": "2H", "quadrupole_coupling_size_MHz": 0.197, "highest_NQR_line_MHz": 0.15}, "H4": {"Vzz_1e21_V_per_m2": 2.27, "asymmetry": 0.22, "isotope": "2H", "quadrupole_coupling_size_MHz": 0.157, "highest_NQR_line_MHz": 0.126}, "H5": {"Vzz_1e21_V_per_m2": 2.89, "asymmetry": 0.08, "isotope": "2H", "quadrupole_coupling_size_MHz": 0.2, "highest_NQR_line_MHz": 0.154}, "H6": {"Vzz_1e21_V_per_m2": 2.89, "asymmetry": 0.06, "isotope": "2H", "quadrupole_coupling_size_MHz": 0.2, "highest_NQR_line_MHz": 0.153}, "H7": {"Vzz_1e21_V_per_m2": 2.92, "asymmetry": 0.06, "isotope": "2H", "quadrupole_coupling_size_MHz": 0.202, "highest_NQR_line_MHz": 0.154}, "H8": {"Vzz_1e21_V_per_m2": 2.9, "asymmetry": 0.04, "isotope": "2H", "quadrupole_coupling_size_MHz": 0.201, "highest_NQR_line_MHz": 0.152}, "H9": {"Vzz_1e21_V_per_m2": 2.93, "asymmetry": 0.05, "isotope": "2H", "quadrupole_coupling_size_MHz": 0.203, "highest_NQR_line_MHz": 0.155}, "H10": {"Vzz_1e21_V_per_m2": 2.96, "asymmetry": 0.09, "isotope": "2H", "quadrupole_coupling_size_MHz": 0.205, "highest_NQR_line_MHz": 0.158}, "H11": {"Vzz_1e21_V_per_m2": 2.89, "asymmetry": 0.06, "isotope": "2H", "quadrupole_coupling_size_MHz": 0.2, "highest_NQR_line_MHz": 0.153}, "H12": {"Vzz_1e21_V_per_m2": 2.93, "asymmetry": 0.1, "isotope": "2H", "quadrupole_coupling_size_MHz": 0.203, "highest_NQR_line_MHz": 0.157}, "H13": {"Vzz_1e21_V_per_m2": 2.76, "asymmetry": 0.06, "isotope": "2H", "quadrupole_coupling_size_MHz": 0.191, "highest_NQR_line_MHz": 0.146}, "O": {"Vzz_1e21_V_per_m2": -12.5, "asymmetry": 0.8, "isotope": "17O", "quadrupole_coupling_size_MHz": 7.75, "highest_NQR_line_MHz": 2.12}, "N": {"Vzz_1e21_V_per_m2": -3.88, "asymmetry": 0.83, "Vzz_axis": "at 90° to the line to its nearest atom, an H", "isotope": "14N", "quadrupole_coupling_size_MHz": 1.92, "highest_NQR_line_MHz": 1.84}}}, "ground_state": {"method": "r²SCAN+rVV10", "program": "dft", "energy_above_hull_meV_per_atom": 162, "magnetic_order": "none"}, "notes_on_the_results": {"notes": ["By Löwdin's projections, N's p orbital along the axis of Vzz holds 1.49 electrons, and the two across it 1.26 each on average. These counts move charge from anions to cations, so they compare only between sites with like neighbours, and to about 0.03 electron. In our tests such counts followed large changes of a gradient, but not always those of about 10%.", "Where the asymmetry is near 1, Vzz's sign and axis say little.", "The remaining notes are on the crystal's structure and ground state.", "Its volume ends 8% smaller than in the measured structure from which it began. The calculation leaves out thermal and zero-point expansion."]}, "run_times": {"this_property": ["r²SCAN+rVV10 single point with electric field gradients (64 atoms, 72 k-points): 23 s on 16 vCPUs (Intel Xeon).", "r²SCAN+rVV10 single point (64 atoms, 72 k-points): 61 s on 16 vCPUs (Intel Xeon).", "Together these used 22 vCPU-minutes."]}}